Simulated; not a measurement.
{"formula": "Y2NiRhO6", "space_group": "P2_1/c", "property": "orbital make-up of the electronic states", "method": {"name": "r²SCAN+U (U = 2.4 eV on Ni), with Löwdin's projections of the states", "program": "our DFT code", "known_error": "In our tests on eleven compounds of Cr to Ni, VASP's U, which acts on other orbitals than our DFT code's, gave the d states 1 to 9 points more of the valence edge, in one made the lowest empty state another band's, and moved the d states' centre up by up to 0.4 eV and the anion's p down by up to 0.6 in the five where those were compared, while another choice of orbitals often changes a share by 10 to 60% of itself."}, "notes": ["Our DFT code projects the states on free atoms' orbitals, made orthogonal by Löwdin's method, and our own script averages over energy, so counts and shares are approximate.", "A shell's centre is the mean energy of the middle 80% of its filled states, over all its element's atoms, and its marks are the means around their 10% and 90% points. Its count includes its share of the bonds, so a formally empty shell has one too.", "What a shell has below the lowest energy that is counted, as in the 2s bands of N, O and F, is left out, so its count can be short.", "Energies are from the Fermi level, and states are counted down to −12 eV. A shell may have gaps between its marks, so its centre is a mean and needn't be a level. Weight in a distant band can pull a mark far out, and the centre too.", "The U lowers the filled states of the shell that it acts on and raises the empty ones, so these figures depend on its size.", "Densities of states are of both spins, and are converged to about 5%, except beside narrow peaks and in dips. Those at the Fermi level are averaged over about 0.1 eV, so beside a steep edge they take in its tail.", "The rest of the states lies in shells that aren't named, such as most elements' outer s, or in no orbital, as between the atoms. Most metals' empty p shells aren't projected on, so their neighbours' counts and shares take in part of that weight.", "The d shell of Y is wide enough to take in part of the neighbours' states, so its weight in the filled states and at the Fermi level can be too high.", "The remaining notes are on the crystal's structure and ground state.", "r²SCAN+U can choose the wrong magnetic order, or give one to a crystal that really has none."], "caution": "The crystal's structure or ground state is in some doubt; see the notes after the results.", "values": {"filled_shells": {"Y 4d": {"electrons_per_atom": 1.2, "centre_eV": -3.9, "lower_mark_eV": -5.9, "upper_mark_eV": -1.6}, "Ni 3d": {"electrons_per_atom": 8.2, "centre_eV": -3.39, "lower_mark_eV": -5.9, "upper_mark_eV": -1.4}, "Rh 4d": {"electrons_per_atom": 7.0, "centre_eV": -3.34, "lower_mark_eV": -6.1, "upper_mark_eV": -0.3}, "O 2p": {"electrons_per_atom": 5.0, "centre_eV": -3.38, "lower_mark_eV": -5.8, "upper_mark_eV": -1.2}}, "states_at_the_fermi_level_per_eV_per_atom": 0.14, "mean_states_per_eV_per_atom_in_ranges_from_the_fermi_level": {"−1.5 to 0 eV": 0.51, "−0.3 to 0 eV": 0.43, "0 to 0.3 eV": 0.2, "0 to 1.5 eV": 0.067}, "shares_at_the_fermi_level_percent": {"Rh 4d": 50, "O 2p": 42, "Ni 3d": 3, "Y 4d": 3, "the rest": 2}, "states_at_the_fermi_level_per_eV_per_atom_of_its_element": {"Y 4d": 0.02, "Ni 3d": 0.04, "Rh 4d": 0.73, "O 2p": 0.1}}, "structure": {"cell": {"a": 5.267, "b": 5.665, "c": 9.142, "beta": 124.45}, "sites": [["Y", "4e", 0.2217, 0.0787, 0.7476], ["Ni", "2a", 0, 0, 0], ["Rh", "2d", 0.5, 0, 0.5], ["O", "4e", 0.1252, 0.1923, 0.4406], ["O", "4e", 0.2603, 0.7, 0.4396], ["O", "4e", 0.3729, 0.0414, 0.2523]], "relaxed_in": "r²SCAN+U (U = 2.4 eV on Ni)", "starting_structure": "a calculated one from the Alexandria database"}, "ground_state": {"method": "r²SCAN+U", "program": "our DFT code", "energy_above_hull_meV_per_atom": 16, "magnetic_order": "ferrimagnetic", "kind_of_order_is_decided_in_this_method": false}, "notes_on_the_results": {"notes": ["Within 1.5 eV of the Fermi level the density of states, per eV and atom and averaged over about 0.1 eV, is highest (0.76) at −0.40 eV. It stays above half of that from −0.68 to −0.12 eV. Within 1.5 eV of the Fermi level it is lowest (0.000) at +1.35 eV.", "The remaining notes are on the crystal's structure and ground state.", "The magnetic order is undecided, since the lowest states are too close to rank with confidence.", "Against the structure on which the magnetic orders were first compared, the lowest one's relaxation strains the crystal by up to 1.4% and shifts atoms by up to 0.04 Å.", "The electrons with a U may settle in several states, and this is the lowest that a search found in this cell.", "The crystal comes out as a metal with its U, which suits insulators: a U favours moments, and an order of charges or orbitals that would open a gap can be missed.", "The ground state leaves out spin–orbit coupling, which is strong on Rh, and can change or remove the moments, and with them the order and any gap."]}, "run_times": {"this_property": ["Our DFT code, r²SCAN+U single point with density of states (20 atoms, 245 k-points, 1,404-point k-mesh for the density of states, spin-polarised): 2.5 min on 16 vCPUs (AMD EPYC)."]}}